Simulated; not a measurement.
{"formula": "Pb2(BO3)F", "space_group": "P6_3/m", "property": "infrared spectrum", "method": {"name": "r²SCAN, from the harmonic vibrations at Γ and the Born charges", "program": "dft", "known_error": "In our tests of r²SCAN on 200 measured infrared and Raman lines of 41 crystals, half of the frequencies were within 1.6% and nine in ten within 7%, soft ones worst, but no intensity was compared with a measurement."}, "notes": ["By symmetry, the optical modes are 11Ag + 9E1g + 11E2g, seen in Raman spectra alone; 9Au + 11E1u, seen in infrared spectra alone; and 9Bg + 12Bu + 10E2u, seen in neither.", "Only a few kinds of bond are examined in naming a mode's motion, so it may also stretch others.", "The lines are at their harmonic, transverse frequencies. Stability away from Γ wasn't calculated. Intensities are areas, averaged over directions and for a mole of the formula as it's written. A relative one has the largest as 100, and is null where symmetry forbids the line. Brackets give the direction of the field that is absorbed. Only the main shares of the kinetic energy are given.", "The values leave out spin–orbit coupling.", "The remaining notes are on the crystal's structure and ground state.", "The gap in r²SCAN is typically 20 to 30% too narrow, by our tests.", "With spin–orbit coupling a gap in r²SCAN is usually too narrow, so it needn't be nearer the real one than the gap without."], "caution": "Some of these results are doubtful; see the notes after them.", "structure": {"cell": {"a": 7.292, "c": 14.668}, "sites": [["Pb", "12i", 0.0118, 0.3252, 0.1065], ["B", "6h", 0.0071, 0.6414, 0.25], ["O", "6h", 0.0014, 0.4489, 0.25], ["O", "12i", 0.0072, 0.7318, 0.1674], ["F", "2b", 0, 0, 0], ["F", "4f", "1/3", "2/3", 0.0705]], "relaxed_in": "r²SCAN", "starting_structure": "a measured one from the Crystallography Open Database"}, "values": {"infrared_active_lines": 20, "strongest_line_cm-1": 1219, "its_intensity_km_per_mol": 1770, "total_intensity_km_per_mol": 5736, "highest_polar_longitudinal_frequency_cm-1": 1343, "lines": [{"frequency_cm-1": 24, "symmetry": "E2g", "relative_intensity": null, "raman_active": true, "kinetic_energy": "Pb 87%"}, {"frequency_cm-1": 38, "symmetry": "Bg", "relative_intensity": null, "raman_active": false, "kinetic_energy": "Pb 81%"}, {"frequency_cm-1": 42, "symmetry": "E2u", "relative_intensity": null, "raman_active": false, "kinetic_energy": "Pb 97%"}, {"frequency_cm-1": 43, "symmetry": "E1g", "relative_intensity": null, "raman_active": true, "kinetic_energy": "Pb 97%"}, {"frequency_cm-1": 56, "symmetry": "E1g", "relative_intensity": null, "raman_active": true, "kinetic_energy": "Pb 95%"}, {"frequency_cm-1": 57, "symmetry": "Au (∥ c)", "relative_intensity": 3, "raman_active": false, "kinetic_energy": "Pb 75%, F 19%"}, {"frequency_cm-1": 62, "symmetry": "E2u", "relative_intensity": null, "raman_active": false, "kinetic_energy": "Pb 92%"}, {"frequency_cm-1": 63, "symmetry": "Bu", "relative_intensity": null, "raman_active": false, "kinetic_energy": "Pb 73%, F 18%"}, {"frequency_cm-1": 66, "symmetry": "Ag", "relative_intensity": null, "raman_active": true, "kinetic_energy": "Pb 86%"}, {"frequency_cm-1": 75, "symmetry": "E2u", "relative_intensity": null, "raman_active": false, "kinetic_energy": "Pb 88%"}, {"frequency_cm-1": 75, "symmetry": "Bg", "relative_intensity": null, "raman_active": false, "kinetic_energy": "Pb 67%, F 26%"}, {"frequency_cm-1": 82, "symmetry": "E2g", "relative_intensity": null, "raman_active": true, "kinetic_energy": "Pb 80%, O 15%"}, {"frequency_cm-1": 82, "symmetry": "E1u (⊥ c)", "relative_intensity": 0, "raman_active": false, "kinetic_energy": "Pb 84%"}, {"frequency_cm-1": 84, "symmetry": "Ag", "relative_intensity": null, "raman_active": true, "kinetic_energy": "F 76%, Pb 19%"}, {"frequency_cm-1": 86, "symmetry": "E1g", "relative_intensity": null, "raman_active": true, "kinetic_energy": "Pb 89%"}, {"frequency_cm-1": 86, "symmetry": "Bu", "relative_intensity": null, "raman_active": false, "kinetic_energy": "Pb 65%, F 32%"}, {"frequency_cm-1": 91, "symmetry": "Bg", "relative_intensity": null, "raman_active": false, "kinetic_energy": "Pb 82%"}, {"frequency_cm-1": 92, "symmetry": "Au (∥ c)", "relative_intensity": 0, "raman_active": false, "kinetic_energy": "F 87%"}, {"frequency_cm-1": 93, "symmetry": "E1u (⊥ c)", "relative_intensity": 7, "raman_active": false, "kinetic_energy": "Pb 82%"}, {"frequency_cm-1": 93, "symmetry": "Bu", "relative_intensity": null, "raman_active": false, "kinetic_energy": "Pb 57%, F 36%"}, {"frequency_cm-1": 95, "symmetry": "Au (∥ c)", "relative_intensity": 0, "raman_active": false, "kinetic_energy": "Pb 90%"}, {"frequency_cm-1": 95, "symmetry": "E2g", "relative_intensity": null, "raman_active": true, "kinetic_energy": "Pb 91%"}, {"frequency_cm-1": 104, "symmetry": "Bg", "relative_intensity": null, "raman_active": false, "kinetic_energy": "F 49%, Pb 49%"}, {"frequency_cm-1": 106, "symmetry": "Ag", "relative_intensity": null, "raman_active": true, "kinetic_energy": "Pb 93%"}, {"frequency_cm-1": 115, "symmetry": "E2u", "relative_intensity": null, "raman_active": false, "kinetic_energy": "F 85%"}, {"frequency_cm-1": 127, "symmetry": "Au (∥ c)", "relative_intensity": 10, "raman_active": false, "kinetic_energy": "F 72%, Pb 26%"}, {"frequency_cm-1": 130, "symmetry": "Bu", "relative_intensity": null, "raman_active": false, "kinetic_energy": "Pb 71%, F 24%"}, {"frequency_cm-1": 135, "symmetry": "E1u (⊥ c)", "relative_intensity": 29, "raman_active": false, "kinetic_energy": "F 60%, O 27%"}, {"frequency_cm-1": 140, "symmetry": "Ag", "relative_intensity": null, "raman_active": true, "kinetic_energy": "Pb 84%"}, {"frequency_cm-1": 142, "symmetry": "E2g", "relative_intensity": null, "raman_active": true, "kinetic_energy": "O 50%, F 23%, Pb 21%"}, {"frequency_cm-1": 143, "symmetry": "E1g", "relative_intensity": null, "raman_active": true, "kinetic_energy": "O 86%", "motion": "turns BO₃ groups"}, {"frequency_cm-1": 146, "symmetry": "E2u", "relative_intensity": null, "raman_active": false, "kinetic_energy": "O 80%"}, {"frequency_cm-1": 146, "symmetry": "E1u (⊥ c)", "relative_intensity": 10, "raman_active": false, "kinetic_energy": "F 44%, O 32%, Pb 19%"}, {"frequency_cm-1": 155, "symmetry": "Bu", "relative_intensity": null, "raman_active": false, "kinetic_energy": "O 74%"}, {"frequency_cm-1": 158, "symmetry": "Ag", "relative_intensity": null, "raman_active": true, "kinetic_energy": "O 75%"}, {"frequency_cm-1": 171, "symmetry": "E2g", "relative_intensity": null, "raman_active": true, "kinetic_energy": "O 76%"}, {"frequency_cm-1": 172, "symmetry": "E1u (⊥ c)", "relative_intensity": 10, "raman_active": false, "kinetic_energy": "O 68%, F 16%"}, {"frequency_cm-1": 179, "symmetry": "Bu", "relative_intensity": null, "raman_active": false, "kinetic_energy": "F 73%, Pb 17%"}, {"frequency_cm-1": 185, "symmetry": "Au (∥ c)", "relative_intensity": 0, "raman_active": false, "kinetic_energy": "O 87%", "motion": "turns BO₃ groups"}, {"frequency_cm-1": 186, "symmetry": "Bg", "relative_intensity": null, "raman_active": false, "kinetic_energy": "O 87%", "motion": "turns BO₃ groups"}, {"frequency_cm-1": 192, "symmetry": "Bu", "relative_intensity": null, "raman_active": false, "kinetic_energy": "O 80%", "motion": "shifts BO₃ groups"}, {"frequency_cm-1": 193, "symmetry": "Ag", "relative_intensity": null, "raman_active": true, "kinetic_energy": "O 81%", "motion": "shifts BO₃ groups"}, {"frequency_cm-1": 196, "symmetry": "E1g", "relative_intensity": null, "raman_active": true, "kinetic_energy": "F 82%"}, {"frequency_cm-1": 198, "symmetry": "E2u", "relative_intensity": null, "raman_active": false, "kinetic_energy": "F 84%"}, {"frequency_cm-1": 223, "symmetry": "E2g", "relative_intensity": null, "raman_active": true, "kinetic_energy": "F 51%, O 39%"}, {"frequency_cm-1": 224, "symmetry": "E1u (⊥ c)", "relative_intensity": 10, "raman_active": false, "kinetic_energy": "F 52%, O 38%"}, {"frequency_cm-1": 281, "symmetry": "Ag", "relative_intensity": null, "raman_active": true, "kinetic_energy": "O 78%, B 17%", "motion": "shifts BO₃ groups"}, {"frequency_cm-1": 285, "symmetry": "Bu", "relative_intensity": null, "raman_active": false, "kinetic_energy": "O 77%, B 17%", "motion": "shifts BO₃ groups"}, {"frequency_cm-1": 306, "symmetry": "E1g", "relative_intensity": null, "raman_active": true, "kinetic_energy": "O 80%", "motion": "shifts BO₃ groups"}, {"frequency_cm-1": 307, "symmetry": "Au (∥ c)", "relative_intensity": 13, "raman_active": false, "kinetic_energy": "O 80%", "motion": "stretches Pb–O"}, {"frequency_cm-1": 310, "symmetry": "E2u", "relative_intensity": null, "raman_active": false, "kinetic_energy": "O 78%", "motion": "stretches Pb–O"}, {"frequency_cm-1": 324, "symmetry": "Bg", "relative_intensity": null, "raman_active": false, "kinetic_energy": "O 95%", "motion": "turns BO₃ groups"}, {"frequency_cm-1": 347, "symmetry": "Au (∥ c)", "relative_intensity": 7, "raman_active": false, "kinetic_energy": "O 89%", "motion": "turns BO₃ groups"}, {"frequency_cm-1": 350, "symmetry": "E1u (⊥ c)", "relative_intensity": 12, "raman_active": false, "kinetic_energy": "O 63%, F 18%, B 16%", "motion": "stretches Pb–O"}, {"frequency_cm-1": 351, "symmetry": "E2g", "relative_intensity": null, "raman_active": true, "kinetic_energy": "O 64%, F 16%, B 16%", "motion": "stretches Pb–O"}, {"frequency_cm-1": 381, "symmetry": "Bg", "relative_intensity": null, "raman_active": false, "kinetic_energy": "O 71%, B 19%", "motion": "shifts BO₃ groups"}, {"frequency_cm-1": 388, "symmetry": "E1g", "relative_intensity": null, "raman_active": true, "kinetic_energy": "O 87%", "motion": "turns BO₃ groups"}, {"frequency_cm-1": 389, "symmetry": "E2u", "relative_intensity": null, "raman_active": false, "kinetic_energy": "O 86%", "motion": "turns BO₃ groups"}, {"frequency_cm-1": 528, "symmetry": "E1u (⊥ c)", "relative_intensity": 0, "raman_active": false, "kinetic_energy": "O 89%", "motion": "bends BO₃ groups"}, {"frequency_cm-1": 528, "symmetry": "E2g", "relative_intensity": null, "raman_active": true, "kinetic_energy": "O 89%", "motion": "bends BO₃ groups"}, {"frequency_cm-1": 555, "symmetry": "Bu", "relative_intensity": null, "raman_active": false, "kinetic_energy": "O 88%", "motion": "bends BO₃ groups"}, {"frequency_cm-1": 555, "symmetry": "Ag", "relative_intensity": null, "raman_active": true, "kinetic_energy": "O 88%", "motion": "bends BO₃ groups"}, {"frequency_cm-1": 629, "symmetry": "Au (∥ c)", "relative_intensity": 7, "raman_active": false, "kinetic_energy": "O 95%", "motion": "bends BO₃ groups"}, {"frequency_cm-1": 636, "symmetry": "E1g", "relative_intensity": null, "raman_active": true, "kinetic_energy": "O 93%", "motion": "bends BO₃ groups"}, {"frequency_cm-1": 638, "symmetry": "E2u", "relative_intensity": null, "raman_active": false, "kinetic_energy": "O 93%", "motion": "bends BO₃ groups"}, {"frequency_cm-1": 640, "symmetry": "Bg", "relative_intensity": null, "raman_active": false, "kinetic_energy": "O 97%", "motion": "bends BO₃ groups"}, {"frequency_cm-1": 732, "symmetry": "E2g", "relative_intensity": null, "raman_active": true, "kinetic_energy": "B 75%, O 25%", "motion": "bends BO₃ groups"}, {"frequency_cm-1": 732, "symmetry": "E1u (⊥ c)", "relative_intensity": 14, "raman_active": false, "kinetic_energy": "B 75%, O 25%", "motion": "bends BO₃ groups"}, {"frequency_cm-1": 737, "symmetry": "Ag", "relative_intensity": null, "raman_active": true, "kinetic_energy": "B 74%, O 26%", "motion": "bends BO₃ groups"}, {"frequency_cm-1": 737, "symmetry": "Bu", "relative_intensity": null, "raman_active": false, "kinetic_energy": "B 74%, O 26%", "motion": "bends BO₃ groups"}, {"frequency_cm-1": 917, "symmetry": "Bu", "relative_intensity": null, "raman_active": false, "kinetic_energy": "O 100%", "motion": "stretches B–O symmetrically"}, {"frequency_cm-1": 918, "symmetry": "Ag", "relative_intensity": null, "raman_active": true, "kinetic_energy": "O 100%", "motion": "stretches B–O symmetrically"}, {"frequency_cm-1": 922, "symmetry": "E1u (⊥ c)", "relative_intensity": 0, "raman_active": false, "kinetic_energy": "O 100%", "motion": "stretches B–O symmetrically"}, {"frequency_cm-1": 922, "symmetry": "E2g", "relative_intensity": null, "raman_active": true, "kinetic_energy": "O 100%", "motion": "stretches B–O symmetrically"}, {"frequency_cm-1": 1196, "symmetry": "Bu", "relative_intensity": null, "raman_active": false, "kinetic_energy": "B 74%, O 26%", "motion": "stretches B–O antisymmetrically"}, {"frequency_cm-1": 1196, "symmetry": "Ag", "relative_intensity": null, "raman_active": true, "kinetic_energy": "B 74%, O 26%", "motion": "stretches B–O antisymmetrically"}, {"frequency_cm-1": 1215, "symmetry": "E2g", "relative_intensity": null, "raman_active": true, "kinetic_energy": "B 74%, O 26%", "motion": "stretches B–O antisymmetrically"}, {"frequency_cm-1": 1219, "symmetry": "E1u (⊥ c)", "relative_intensity": 100, "raman_active": false, "kinetic_energy": "B 74%, O 26%", "motion": "stretches B–O antisymmetrically"}, {"frequency_cm-1": 1224, "symmetry": "E1g", "relative_intensity": null, "raman_active": true, "kinetic_energy": "B 76%, O 24%", "motion": "stretches B–O antisymmetrically"}, {"frequency_cm-1": 1224, "symmetry": "E2u", "relative_intensity": null, "raman_active": false, "kinetic_energy": "B 76%, O 24%", "motion": "stretches B–O antisymmetrically"}, {"frequency_cm-1": 1276, "symmetry": "Au (∥ c)", "relative_intensity": 90, "raman_active": false, "kinetic_energy": "B 75%, O 25%", "motion": "stretches B–O antisymmetrically"}, {"frequency_cm-1": 1344, "symmetry": "Bg", "relative_intensity": null, "raman_active": false, "kinetic_energy": "B 72%, O 28%", "motion": "stretches B–O antisymmetrically"}]}, "ground_state": {"method": "r²SCAN", "program": "dft", "energy_above_hull_meV_per_atom": 0, "magnetic_order": "none"}, "notes_on_the_results": {"notes": ["The second strongest line, at 1276 cm⁻¹, is 90% as strong as the strongest, so a small error could make them change places.", "The Born charges, as means over directions and each element's atoms, are 3.05 for Pb, 2.21 for B, −2.18 for O and −1.77 for F. A line's dipole needn't follow from the mean Born charges, since their principal values run from 0.15 to 3.49 for B, from −3.03 to −0.61 for O and from −2.18 to −0.90 for F.", "The remaining notes are on the crystal's structure and ground state.", "The ground state's band edges weren't searched for again with spin–orbit coupling, so its gap with that may be too wide."]}, "run_times": {"this_property": ["r²SCAN DFPT Γ-point phonons, permittivity and Born charges with their ground state (42 atoms, 32 k-points, further k-points of its own for the field's response): 4.5 min on 16 vCPUs (Intel Xeon)."]}}